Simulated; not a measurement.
{"formula": "PdCrO2", "space_group": "R-3m", "property": "the elastic constants, and the bulk, shear and Young's moduli, in a hybrid", "method": {"name": "small strains in a hybrid, starting from the crystal as relaxed in HSEsol", "program": "dft", "run_in": "HSEsol", "by_quantity": ["bulk modulus: HSEsol, Hill's mean"], "in_general": "The crystal is strained slightly along each independent direction, in the hybrid that relaxed it and its own magnetic order. Each cell's atoms are relaxed on a coarse k-mesh, and r²SCAN's change of stress on a fine one corrects for that, except in a magnetic or correlated insulator, or where a strain nearly closes r²SCAN's gap. The moduli are Hill's means at 0 K. The DFT code relaxes the crystal and each strained cell's atoms, and gives the stresses. Our own scripts combine them and fit the constants.", "caveats": ["Those differ slightly, which adds to the error of any difference between the runs, and can by itself fail a check."]}, "values": {"bulk_modulus_in_GPa": 209, "shear_modulus_in_GPa": 82, "Young's_modulus_in_GPa": 218}, "structure": {"cell": {"a": 2.901, "c": 17.85}, "sites": [["Pd", "3a", 0, 0, 0], ["Cr", "3b", 0, 0, 0.5], ["O", "6c", 0, 0, 0.1105]], "relaxed_in": "HSEsol", "starting_structure": "a calculated one from the Materials Project"}, "notes_on_the_results": {"notes": ["The DFT code strained the relaxed crystal in HSEsol. Its largest moment is 2.39 μB. Its stresses are corrected for a coarse k-mesh by runs of r²SCAN. r²SCAN has next to no gap there, so a second coarse mesh checks that correction.", "Elastic constants in GPa (atoms relaxed under strains of about 2%, x along a and y in the plane of a and b, averaged over magnetic domains): C₁₁ = 284, C₁₂ = 112, C₁₃ = 152, C₃₃ = 621, C₄₄ = 54.5, C₁₄ = −6.6.", "A polycrystal, by Hill's mean: bulk modulus 209 GPa, shear modulus 82.4 GPa, Young's modulus 218 GPa, Poisson's ratio 0.33.", "With 36 k-points on the coarse mesh in place of 24, the bulk and shear moduli are 209 and 78.3 GPa, and single strains' stiffnesses move by up to 14%.", "Held at HSEsol's lattice and not its own, and with its atoms relaxed, r²SCAN gives a bulk modulus of 219 GPa and a shear modulus of 69.0 GPa."], "on_the_method": {"caveats": ["The DFT code strained the relaxed crystal in HSEsol. Its largest moment is 2.39 μB. Its stresses are corrected for a coarse k-mesh by runs of r²SCAN.", "With 36 k-points on the coarse mesh in place of 24, the bulk and shear moduli are 209 and 78.3 GPa, and single strains' stiffnesses move by up to 14%."]}}, "run_times": {"this_calculation": ["r²SCAN relaxation in a fixed cell for the elastic constants, 9 runs (16 atoms, 891 k-points, spin-polarised): from 2.5 min to 15 min (both of those: 4 steps) on 16 vCPUs, summing to 53 min.", "HSEsol relaxation in a fixed cell for the elastic constants, 9 runs (16 atoms, 24 k-points, spin-polarised): from 1.9 min (3 steps) to 3.9 min (5 steps) on 16 vCPUs (AMD EPYC), summing to 26 min.", "r²SCAN single point for the elastic constants, 17 runs (16 atoms, spin-polarised): from 5 s (24 k-points) to 10 s (36 k-points) on 4 vCPUs (AMD EPYC), summing to 1.9 min.", "r²SCAN single point for the elastic constants, 9 runs (16 atoms, 891 k-points, spin-polarised): 46 s to 2.1 min each on 16 vCPUs (AMD EPYC), summing to 10 min.", "HSEsol single point for the elastic constants, 8 runs (16 atoms, 36 k-points, spin-polarised): 66 s to 2.8 min each on 16 vCPUs, summing to 15 min.", "Together these used 28 vCPU-hours."]}}